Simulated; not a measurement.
{"formula": "SrIrB", "space_group": "Cmce", "property": "Mössbauer parameters", "of": {"nucleus": "193Ir"}, "method": {"name": "r²SCAN", "program": "dft", "known_error": "These runs use's own PAW data, which differ from the ground state's."}, "notes": ["Spin–orbit coupling is left out, which can move the gradients at and beside Ir. In our tests it moved some heavy elements' by next to nothing, and Bi's in Bi₂Se₃ by over half."], "structure": {"cell": {"a": 9.496, "b": 7.079, "c": 7.041}, "sites": [["Sr", "8d", 0.1886, 0, 0], ["Ir", "8f", 0, 0.1384, 0.3632], ["B", "8f", 0, 0.1547, 0.6575]], "relaxed_in": "r²SCAN", "starting_structure": "a guess, made by putting other elements into another crystal's structure, and relaxing or resizing it with learned potentials"}, "values": {"sites": {"Ir": {"isomer_shift_mm_per_s": 1.88, "quadrupole_splitting_mm_per_s": -8.73, "Vzz_1e21_V_per_m2": -56.2, "asymmetry": 0.21, "Vzz_axis": "towards a neighbouring B"}}}, "ground_state": {"method": "r²SCAN", "program": "dft", "energy_above_hull_meV_per_atom": null, "magnetic_order": "none"}, "notes_on_the_results": {"notes": ["The parameters are for atoms at rest. Velocities are for the γ ray of 73 keV. The splitting has the sign of eQVzz, for the ground level's tabulated quadrupole moment Q of +751 mb (Stone, IAEA, INDC(NDS)-0833, 2021).", "By Löwdin's projections in the DFT code, Ir's d orbitals hold 7.96 electrons, and dxy + dx²−y² − (dxz + dyz)/2 − dz² is +0.32, with z along the axis of Vzz. These counts move charge from anions to cations, so they compare only between sites with like neighbours, and to about 0.03 electron. A positive imbalance makes Vzz more positive, but uneven p orbitals, which aren't counted, often outweigh it.", "The isomer shift is against Ir metal, from the density at the nucleus by a straight line that is fitted to the measured shifts of 7 sites. So few sites make the known error itself unsure, and five of them are complex ions, which we calculated in salts of our own choice.", "The remaining notes are on the crystal's structure and ground state.", "We don't give the energy above the hull, which is in doubt."]}, "run_times": {"this_property": ["r²SCAN single point with electric field gradients (12 atoms, 810 k-points): 1.9 min on 4 vCPUs (Intel Xeon).", "r²SCAN single point with electric field gradients on a coarser k-mesh as a check (12 atoms, 392 k-points): 59 s on 4 vCPUs (Intel Xeon).", "r²SCAN single point (12 atoms, 392 k-points): 12 s on 16 vCPUs (AMD EPYC).", "Together these used 15 vCPU-minutes."]}}